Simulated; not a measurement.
{"formula": "Mn2WSe4", "space_group": "P1", "property": "relaxed structure and formation energy", "method": {"name": "r²SCAN", "program": "dft", "known_error": "On magnetic metals in our tests, it missed measured formation enthalpies by 0.08 eV per atom and volumes by 2% on average. Its competing phases and elements may have used any of our builds. Put on one zero, their energies agreed within 0.13 meV per atom in nine of ten, but about one magnetic run in fifty ended in another state."}, "notes": ["A learned potential took the relaxation's first steps, and DFT finished it. No distortion of lower symmetry was looked for, except any that an order of spins or orbitals brings, so the crystal may be unstable against one.", "The values with spin–orbit coupling rest on a further run, with no atom moved and the spins started along c. All the others leave it out.", "The hull is built from a list of measured and predicted phases of these elements, in the same method. Most of those were relaxed by a learned potential and then loosely by DFT, which in a few left the potential's cell as it was.", "In our tests the cohesive energies of 22 transition metals missed by 0.4 eV per atom on average, and a compound carries its elements' errors in proportion.", "A label such as W1 counts that element's sites, in the structure's order.", "The formation energy is relative to antiferromagnetic δ-Mn (lower in r²SCAN than its usual form), bcc W and trigonal Se.", "Our list of phases has no other structure of this formula, so none was compared.", "Without a U, r²SCAN can turn an insulating sulfide or selenide with moments into a metal, as r²SCAN did GaV₄S₈ in our tests, though most such metals had no gap in HSE06 either.", "r²SCAN can give a metal moments that are too large, or that the real one lacks, and can choose the wrong order."], "caution": "Some of these results are doubtful; see the notes after them.", "values": {"formation_energy_eV_per_atom": -0.542, "energy_above_hull_meV_per_atom": 258, "cohesive_energy_eV_per_atom": 4.05, "band_gap_eV": 0.0, "states_at_fermi_level_per_eV_per_atom": 0.25, "unenhanced_sommerfeld_coefficient_mJ_per_K2_per_mol_of_atoms": 0.59, "density_g_per_cm3": 6.59, "volume_Å3_per_atom": 21.94, "magnetic_order": "antiferromagnetic", "kind_of_order_is_decided_in_this_method": true, "net_moment_μB_per_formula_unit": 0.0, "formation_energy_with_spin_orbit_eV_per_atom": -0.534, "band_gap_with_spin_orbit_eV": 0.0, "states_at_fermi_level_with_spin_orbit_per_eV_per_atom": 0.28, "dimensions_of_bonding": 3, "is_polar": true, "nearest_neighbours_Å": {"Mn–Se": 2.42, "W–Se": 2.51}, "neighbours": {"W1": "5 Se at 2.51 to 2.66 Å, 1 W at 2.61 Å and 4 Mn (3 at 2.77 to 2.89 and 1 at 3.30 Å)", "W2": "5 Se at 2.52 to 2.69 Å, 1 W at 2.61 Å and 3 Mn (1 at 2.68, 1 at 2.75 and 1 at 2.84 Å)", "Mn1": "5 Se at 2.45 to 2.53 Å, 2 W at 2.75 and 3.30 Å and 3 Mn (1 at 2.98, 1 at 3.02 and 1 at 3.08 Å)", "Mn2 and Mn4": "5 Se at 2.42 to 2.58 Å, 2 W at 2.68 to 2.89 Å and 2 Mn at 2.93 to 3.08 Å", "Mn3": "5 Se at 2.48 to 2.59 Å, 1 W at 2.80 Å and 3 Mn (1 at 2.93, 1 at 2.98 and 1 at 3.00 Å)", "Se1": "2 Mn at 2.46 and 2.53 Å and 2 W at 2.58 and 2.60 Å", "Se2, Se7 and Se8": "3 Mn at 2.49 to 2.58 Å and 1 W at 2.51 to 2.66 Å", "Se3": "1 Mn at 2.42 Å and 2 W at 2.54 and 2.55 Å", "Se4": "3 Mn (1 at 2.49 and 2 at 2.50 Å) and 1 W at 2.56 Å", "Se5": "2 Mn at 2.52 and 2.59 Å and 2 W at 2.55 and 2.69 Å", "Se6": "3 Mn (1 at 2.42, 1 at 2.45 and 1 at 2.48 Å)"}, "lowest_mixture_of_other_formulas": [{"formula": "MnSe", "space_group": "F-43m", "share_of_atoms": 0.571, "formation_energy_eV_per_atom": -0.94, "structure_is_from": "the Materials Project"}, {"formula": "WSe2", "space_group": "P6_3/mmc", "share_of_atoms": 0.429, "formation_energy_eV_per_atom": -0.613, "structure_is_from": "the Materials Project"}], "energy_above_that_mixture_meV_per_atom": 258}, "structure": {"cell": {"a": 6.635, "b": 6.752, "c": 6.89, "alpha": 93.03, "beta": 92.02, "gamma": 94.26}, "sites": [["W", "1a", 0, 0, 0], ["W", "1a", 0.3007, 0.8087, 0.8709], ["Mn", "1a", 0.1019, 0.4368, 0.8191], ["Mn", "1a", 0.1435, 0.6932, 0.204], ["Mn", "1a", 0.7529, 0.6444, 0.9686], ["Mn", "1a", 0.9484, 0.7898, 0.6232], ["Se", "1a", 0.1716, 0.0956, 0.6804], ["Se", "1a", 0.2639, 0.6111, 0.5491], ["Se", "1a", 0.3337, 0.0119, 0.1944], ["Se", "1a", 0.4065, 0.5049, 0.0445], ["Se", "1a", 0.6727, 0.9599, 0.7915], ["Se", "1a", 0.7755, 0.4639, 0.6478], ["Se", "1a", 0.8236, 0.8523, 0.2816], ["Se", "1a", 0.9323, 0.3676, 0.1273]], "relaxed_in": "r²SCAN", "before_relaxation": {"source": "a guess, made by putting other elements into a known structure and scaling its cell", "space_group": "P1", "cell": {"a": 6.806, "b": 6.809, "c": 6.811, "alpha": 93.71, "beta": 93.25, "gamma": 93.74}, "sites": [["W", "1a", 0, 0, 0], ["W", "1a", 0.3055, 0.8259, 0.8626], ["Mn", "1a", 0.0898, 0.4773, 0.823], ["Mn", "1a", 0.1312, 0.6903, 0.1705], ["Mn", "1a", 0.7828, 0.6525, 0.9602], ["Mn", "1a", 0.9566, 0.7863, 0.6508], ["Se", "1a", 0.1706, 0.1151, 0.6784], ["Se", "1a", 0.2688, 0.6123, 0.5325], ["Se", "1a", 0.3322, 0.0198, 0.2005], ["Se", "1a", 0.417, 0.5029, 0.0377], ["Se", "1a", 0.671, 0.9642, 0.7888], ["Se", "1a", 0.7578, 0.4545, 0.6286], ["Se", "1a", 0.8171, 0.8624, 0.2899], ["Se", "1a", 0.9174, 0.3662, 0.1392]]}}, "notes_on_the_results": {"notes": ["The states at the Fermi level are averaged over about 0.1 eV. Its bands overlap so little that this average may be what gives it most of them, so they and the Sommerfeld coefficient are only rough.", "Through its 5 Se, each W shares edges with 1 W and 4 Mn, and corners with 1 W (W–Se–W 131°) and 3 Mn. Through their 5 Se, Mn1 and Mn3 each share edges with 2 W and 3 Mn, and corners with 1 W and 3 Mn (Mn–Se–Mn 126 to 136°). Through their 5 Se, Mn2 and Mn4 each share edges with 2 W and 3 Mn, and corners with 2 W and 2 Mn (Mn–Se–Mn 126 to 136°).", "The MnSe in the mixture lies 40 meV per atom below its usual form, which is in space group Fm-3m (COD 1541251).", "Against the structure on which the magnetic orders were first compared, the lowest one's relaxation strains the crystal by up to 1.4% and shifts atoms by up to 0.10 Å.", "It has no gap, as the valence and conduction bands overlap, by at least 0.03 eV.", "With spin–orbit coupling it has no gap, as the valence and conduction bands overlap by at least 0.03 eV. Without it there is none, as they overlap by at least 0.03 eV. The two overlaps come from different k-points, so a change in them needn't all be the coupling's."]}, "run_times": {"relaxation_and_ground_state": ["The learned potential PET-OMat, first guess at the structure, which DFT may not use (14 atoms): 10 s on 4 vCPUs (AMD EPYC).", "r²SCAN single point (14 atoms, 36 k-points, spin-polarised): 2.4 min on 4 vCPUs (AMD EPYC).", "r²SCAN single point (14 atoms, 150 k-points, spin-polarised, light settings): 1.8 min on 16 vCPUs (AMD EPYC).", "r²SCAN relaxation, 11 runs (spin-polarised): from 54 s (14 atoms, 128 k-points, 2 steps) to 3.9 min (28 atoms, 60 k-points, 7 steps) on 16 vCPUs (AMD EPYC), summing to 21 min.", "r²SCAN single point, 48 runs (spin-polarised): from 24 s (14 atoms, 150 k-points, light settings) to 2.1 min (28 atoms, 192 k-points) on 16 vCPUs (AMD EPYC), summing to 44 min.", "r²SCAN single point with band energies, 3 runs (28 atoms, 192 k-points, spin-polarised): from 2.5 min (bands at 30 k-points) to 6.6 min (bands at 226 k-points) on 16 vCPUs (AMD EPYC), summing to 12 min.", "r²SCAN single point with density of states (28 atoms, 36 k-points, 288-point k-mesh for the density of states, spin-polarised): 4.1 min on 16 vCPUs (AMD EPYC).", "r²SCAN+SOC single point with density of states (28 atoms, 36 k-points, 288-point k-mesh for the density of states): 2.1 h on 16 vCPUs (AMD EPYC).", "r²SCAN+SOC single point with band energies (28 atoms, 36 k-points, bands at 13 k-points): 2.5 min on 16 vCPUs (AMD EPYC).", "Together these used 56 vCPU-hours."]}}